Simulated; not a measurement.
{"formula": "Y3Co2Si3", "space_group": "Cmcm", "property": "relaxed structure and formation energy", "method": {"name": "r²SCAN", "program": "dft", "known_error": "On magnetic metals in our tests, it missed measured formation enthalpies by 0.08 eV per atom and volumes by 2% on average. Its competing phases and elements may have used any of our builds. Put on one zero, their energies agreed within 0.13 meV per atom in nine of ten, but about one magnetic run in fifty ended in another state."}, "notes": ["A learned potential took the relaxation's first steps, and DFT finished it. No distortion of lower symmetry was looked for, except any that an order of spins or orbitals brings, so the crystal may be unstable against one.", "The hull is built from a list of measured and predicted phases of these elements, in the same method. Most of those were relaxed by a learned potential and then loosely by DFT, which in a few left the potential's cell as it was.", "In our tests the cohesive energies of 22 transition metals missed by 0.4 eV per atom on average, and a compound carries its elements' errors in proportion.", "The states at the Fermi level are averaged over about 0.1 eV.", "A label such as Y1 counts that element's sites, in the structure's order.", "The formation energy is relative to hcp Y (ferromagnetic in r²SCAN, unlike the real metal; the moments lower that metal by about 40 meV per Y atom), ferromagnetic fcc Co (lower in r²SCAN than its usual form) and diamond Si.", "Our list of phases has no other structure of this formula, so none was compared.", "The relaxed crystal is itself among the listed phases, one from the Materials Project.", "r²SCAN puts the magnetic metals Cr, Fe and Co too low in energy beside many of their compounds, so one that has been made can seem unstable, most of all where that element is among its competing phases. In our tests, the formation energies of CoSb, Co₂P, Zr₂Co, HfCo₂, FeGe, FeSi and Cr₃Si lay about 0.1 to 0.2 eV per atom above measured ones, but those of Pt's alloys with Cr or Fe (CrPt₃, FePt, FePt₃ and Fe₃Pt) lay about as far below.", "r²SCAN can give a metal moments that are too large, or that the real one lacks, and can choose the wrong order."], "caution": "Some of these results are doubtful; see the notes after them.", "structure": {"cell": {"a": 4.12, "b": 10.338, "c": 13.718}, "sites": [["Y", "4c", 0, 0.1331, 0.25], ["Y", "8f", 0, 0.4164, 0.1109], ["Co", "8f", 0, 0.2886, 0.5829], ["Si", "4c", 0, 0.8273, 0.25], ["Si", "8f", 0, 0.1218, 0.0396]], "relaxed_in": "r²SCAN", "before_relaxation": {"source": "a calculated one from the Materials Project", "space_group": "Cmcm", "cell": {"a": 4.119, "b": 10.53, "c": 13.693}, "sites": [["Y", "4c", 0, 0.1385, 0.25], ["Y", "8f", 0, 0.4205, 0.1126], ["Co", "8f", 0, 0.2856, 0.5812], ["Si", "4c", 0, 0.8304, 0.25], ["Si", "8f", 0, 0.1204, 0.0388]]}}, "values": {"formation_energy_eV_per_atom": -0.732, "energy_above_hull_meV_per_atom": 22, "cohesive_energy_eV_per_atom": 5.21, "band_gap_eV": 0.0, "states_at_fermi_level_per_eV_per_atom": 0.32, "unenhanced_sommerfeld_coefficient_mJ_per_K2_per_mol_of_atoms": 0.76, "density_g_per_cm3": 5.33, "volume_Å3_per_atom": 18.26, "magnetic_order": "antiferromagnetic", "kind_of_order_is_decided_in_this_method": false, "net_moment_μB_per_formula_unit": 0.0, "dimensions_of_bonding": 3, "is_polar": false, "nearest_neighbours_Å": {"Co–Si": 2.34, "Y–Si": 2.88}, "neighbours": {"Y1": "5 Si (2 at 2.88, 2 at 2.89 and 1 at 3.16 Å), 4 Co at 3.19 Å and 6 Y (2 at 3.50 and 4 at 3.59 Å)", "Y2": "7 Si at 2.94 to 3.20 Å, 4 Co (1 at 2.97, 2 at 2.98 and 1 at 3.07 Å) and 4 Y (2 at 3.50 and 2 at 3.59 Å)", "Co": "4 Si (2 at 2.34, 1 at 2.41 and 1 at 2.59 Å), 6 Y at 2.97 to 3.19 Å and 2 Co at 3.17 Å", "Si1": "2 Co at 2.59 Å (125° apart) and 7 Y (2 at 2.88, 4 at 2.96 and 1 at 3.16 Å)", "Si2": "3 Co (2 at 2.34 and 1 at 2.41 Å), 1 Si at 2.74 Å and 6 Y at 2.89 to 3.20 Å"}, "lowest_mixture_of_other_formulas": [{"formula": "YCo2Si2", "space_group": "I4/mmm", "share_of_atoms": 0.417, "formation_energy_eV_per_atom": -0.76, "structure_is_from": "the Materials Project"}, {"formula": "Y5Si3", "space_group": "P6_3/mcm", "share_of_atoms": 0.333, "formation_energy_eV_per_atom": -0.784, "structure_is_from": "the Materials Project"}, {"formula": "YCoSi", "space_group": "P4/nmm", "share_of_atoms": 0.25, "formation_energy_eV_per_atom": -0.702, "structure_is_by_analogy": true}], "energy_above_that_mixture_meV_per_atom": 22}, "notes_on_the_results": {"notes": ["The magnetic order is undecided, since the lowest states are too close to rank with confidence."]}, "run_times": {"relaxation_and_ground_state": ["The learned potential PET-OMat, first guess at the structure, which DFT may not use (16 atoms): 8 s on 4 vCPUs (AMD EPYC).", "r²SCAN single point, 2 runs (16 atoms): 16 s (160 k-points, light settings) and 19 s (40 k-points, spin-polarised) on 4 vCPUs (AMD EPYC).", "r²SCAN single point, 17 runs (spin-polarised): from 15 s (16 atoms, 160 k-points, light settings) to 76 s (32 atoms, 144 k-points) on 16 vCPUs (AMD EPYC), summing to 10 min.", "r²SCAN relaxation (16 atoms, 180 k-points, spin-polarised, 7 steps): 34 s on 16 vCPUs (AMD EPYC).", "r²SCAN single point with band energies (32 atoms, 144 k-points, bands at 108 k-points, spin-polarised): 1.9 min on 16 vCPUs (AMD EPYC).", "Together these used 3.4 vCPU-hours."]}}